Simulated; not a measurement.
{"formula": "Sc2ZrIr3", "space_group": "P4/mmm", "property": "orbital make-up of the electronic states", "method": {"name": "r²SCAN, with Löwdin's projections of the states", "program": "our DFT code", "known_error": "In our tests on 61 crystals, our DFT code and VASP agreed within 0.05 eV on a centre and 1 point on a share nine times in ten, but another choice of orbitals often changes a share by 10 to 60% of itself, and typically moves a centre by 0.1 eV, or by 0.3 for an early metal's d and 0.7 for a metal's p."}, "notes": ["Our DFT code projects the states on free atoms' orbitals, made orthogonal by Löwdin's method, and our own script averages over energy, so counts and shares are approximate.", "A shell's centre is the mean energy of the middle 80% of its filled states, over all its element's atoms, and its marks are the means around their 10% and 90% points. Its count includes its share of the bonds, so a formally empty shell has one too.", "Energies are from the Fermi level, and states are counted down to −12 eV, or −17 for Sc 3d and Zr 4d. A shell may have gaps between its marks, so its centre is a mean and needn't be a level. Weight in a distant band can pull a mark far out, and the centre too.", "Densities of states are of both spins, and are converged to about 5%, except beside narrow peaks and in dips. Those at the Fermi level are averaged over about 0.1 eV, so beside a steep edge they take in its tail.", "The rest of the states lies in shells that aren't named, such as most elements' outer s, or in no orbital, as between the atoms. Most metals' empty p shells aren't projected on, so their neighbours' counts and shares take in part of that weight.", "The d shell of Sc is wide enough to take in part of the neighbours' states, so its weight in the filled states and at the Fermi level can be too high.", "These states are calculated without spin–orbit coupling, which would split Ir 5d."], "structure": {"cell": {"a": 3.152, "c": 10.273}, "sites": [["Sc", "2g", 0, 0, 0.3385], ["Zr", "1a", 0, 0, 0], ["Ir", "1d", 0.5, 0.5, 0.5], ["Ir", "2h", 0.5, 0.5, 0.1697]], "relaxed_in": "r²SCAN", "starting_structure": "a calculated one from the Alexandria database"}, "values": {"filled_shells": {"Sc 3d": {"electrons_per_atom": 1.9, "centre_eV": -3.09, "lower_mark_eV": -5.0, "upper_mark_eV": -1.0}, "Zr 4d": {"electrons_per_atom": 3.0, "centre_eV": -3.56, "lower_mark_eV": -5.5, "upper_mark_eV": -1.0}, "Ir 5d": {"electrons_per_atom": 8.0, "centre_eV": -3.28, "lower_mark_eV": -4.8, "upper_mark_eV": -1.8}}, "states_at_the_fermi_level_per_eV_per_atom": 0.39, "mean_states_per_eV_per_atom_in_ranges_from_the_fermi_level": {"−1.5 to 0 eV": 0.34, "−0.3 to 0 eV": 0.33, "0 to 0.3 eV": 0.52, "0 to 1.5 eV": 0.83}, "shares_at_the_fermi_level_percent": {"Ir 5d": 34, "Zr 4d": 31, "Sc 3d": 17, "the rest": 18}, "states_at_the_fermi_level_per_eV_per_atom_of_its_element": {"Sc 3d": 0.2, "Zr 4d": 0.73, "Ir 5d": 0.27}}, "ground_state": {"method": "r²SCAN", "program": "our DFT code", "energy_above_hull_meV_per_atom": 32, "magnetic_order": "none"}, "notes_on_the_results": {"notes": ["Within 1.5 eV of the Fermi level the density of states, per eV and atom and averaged over about 0.1 eV, is highest (1.22) at the upper end of that range. Within 1.5 eV of the Fermi level it is lowest (0.21) at −0.85 eV."]}, "run_times": {"this_property": ["Our DFT code, r²SCAN single point with density of states (6 atoms, 484 k-points, 3,087-point k-mesh for the density of states): 32 s on 4 vCPUs (AMD EPYC)."]}}